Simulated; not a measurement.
{"subject": "Segregation of Si to the coincidence interface of Rh(111) with bcc Ta(110)", "series": ["Guests at the coincidence interface of Rh(111) with bcc Ta(110), in which the guest changes", "Si at the interfaces of Rh (fcc), in which the other material or the faces that meet changes"], "method": "Plane-wave PAW r²SCAN, at a cutoff of 450 eV, with no spin–orbit coupling, zero-point energy or entropy. The periodic cell has 124 sites and one guest for every 0.75 nm² of the interface, 8.1 Å from its images. Its size is fixed, and its second interface, whose atoms are held, is 15.5 Å away across the Rh. The learned potential PET-MAD proposed forms at the interface from 72 starts. r²SCAN relaxed 13 of those forms, mostly the likeliest to be lowest. The perfect crystal, in a cell of 108 sites, was searched likewise. The starts had the guest both on sites and in holes, and an atom that it replaces goes to the perfect crystal. A guest beside a vacancy wasn't tried, and a large one may lie lower there. Nor was it tried on the sites of the Ta or inside that, where it may lie lower. Relaxations ran to 0.015 eV/Å, looser than the program's default, on 5 k-points with a Gaussian smearing of 0.25 eV. Each energy is a single point on 32 k-points, at a smearing of 0.15 eV, with a search for lower electronic states, extrapolated to no smearing. In those the program solves a few k-points and interpolates to the rest, which isn't its default, and the search's trials take a coarser mesh. The other cells' meshes are about as dense. The other methods are such single points on r²SCAN's lowest structures, scaled to their own volume of Rh: PBEsol (360 eV, lengths × 0.9943) and RPBE (360 eV, lengths × 1.0142). Neighbours are an element's atoms up to 1.25 times as far as its nearest. A segregation energy is a form's energy less that of the guest's lowest form in the perfect crystal, so a negative one means that the interface binds it. Whether the guest would dissolve or precipitate isn't tested.", "known_errors": "In our tests on 6 cases at interfaces, twice the area moved the lowest segregation energy by 0.04 eV on average (8% of the mean size, and at most 0.11 eV), and the change in the work of separation by 0.07 eV on average (8% of the mean size, and at most 0.18 eV). Harder searches on other potentials found a form over 0.05 eV lower, in the bulk or at the interface, in none of 20 random cases, and on the faces in 4 of 20. None of those tests had a compound wire or SiO2. ", "lab_check": "Too few measurements could be compared to pass or fail our segregation energies at interfaces. Against the only one, a loosely measured enthalpy at Al's interface with Al₂O₃, r²SCAN bound the guest too weakly, by 57% of the measured size.", "clean_interface": {"method": "r²SCAN", "surface_cells_of_wire_and_partner": [6, 5], "angle_between_their_shortest_lattice_vectors_deg": 19.5, "wire_strain_percent": 0, "partner_principal_strains_percent": [-0.4, -2.4], "wire_thickness_A": 15.5, "partner_thickness_A": 9.3, "wire_atoms_in_a_full_layer": 12, "wire_atoms_added_at_the_interface": 0, "wires_outer_layers": [{"atoms": 12, "spacing_from_the_partners_first_layer_A": 2.26}], "pairs_across_the_interface": {"Rh-Ta": {"shortest_A": 2.46, "within_3.74_A": {"pairs_per_nm2": 56.0, "mean_A": 2.99}}}, "work_of_separation_J_m2": 5.4, "work_of_parting_one_layer_within_the_wire_J_m2": 3.47, "found_by": "learned potentials' searches over translations and the number of the wire's atoms, with the lowest forms relaxed in r²SCAN. The orientation and termination were chosen, and the interface was kept sharp."}, "in_the_perfect_crystal": [{"form": "in place of Rh", "r²SCAN": {"site_without_the_guest": {"neighbours": "12 Rh at a mean 2.69 Å", "Voronoi_volume_A3": 13.7}, "guest_to_neighbours_A": {"Rh": [2.66, 2.66, 2.66, 2.66, 2.66, 2.66, 2.66, 2.66, 2.66, 2.66, 2.66, 2.66]}, "guest_Voronoi_volume_A3": 13.3, "largest_move_of_the_host_A": 0.03, "guest_Bader_charge_e": 0.66}}], "at_the_interface": [{"form": "in place of Rh, 3.4 Å from the plane", "such_places_per_nm2": 2.67, "r²SCAN": {"site_without_the_guest": {"neighbours": "12 Rh at a mean 2.69 Å", "Voronoi_volume_A3": 13.8}, "guest_to_neighbours_A": {"Rh": [2.56, 2.57, 2.6, 2.6, 2.64, 2.65, 2.66, 2.67, 2.71, 2.74, 2.78, 2.91]}, "guest_Voronoi_volume_A3": 13.4, "largest_move_of_the_host_A": 0.1, "guest_Bader_charge_e": 0.65, "segregation_energy_eV": -0.07}}, {"form": "in place of Rh, 3.4 Å from the plane", "such_places_per_nm2": 2.67, "r²SCAN": {"site_without_the_guest": {"neighbours": "12 Rh at a mean 2.70 Å", "Voronoi_volume_A3": 13.9}, "guest_to_neighbours_A": {"Rh": [2.58, 2.6, 2.61, 2.64, 2.65, 2.67, 2.67, 2.67, 2.73, 2.75, 2.78, 2.79]}, "guest_Voronoi_volume_A3": 13.6, "largest_move_of_the_host_A": 0.07, "guest_Bader_charge_e": 0.61, "segregation_energy_eV": -0.02}}, {"form": "in place of Rh, 1.2 Å from the plane", "such_places_per_nm2": 2.67, "r²SCAN": {"site_without_the_guest": {"neighbours": "1 Ta at a mean 2.46 Å and 9 Rh at a mean 2.68 Å", "Voronoi_volume_A3": 14.3}, "guest_off_that_site_A": 0.44, "guest_to_neighbours_A": {"Rh": [2.37, 2.4, 2.41, 2.52, 2.6, 2.64, 2.73, 2.76, 2.81], "Ta": [2.59]}, "guest_Voronoi_volume_A3": 12.9, "largest_move_of_the_host_A": 0.4, "guest_Bader_charge_e": 0.62, "segregation_energy_eV": 0.0}}, {"form": "in place of Rh, 3.4 Å from the plane", "such_places_per_nm2": 2.67, "r²SCAN": {"site_without_the_guest": {"neighbours": "12 Rh at a mean 2.70 Å", "Voronoi_volume_A3": 13.9}, "guest_to_neighbours_A": {"Rh": [2.6, 2.61, 2.62, 2.62, 2.64, 2.64, 2.65, 2.7, 2.72, 2.74, 2.77, 2.79]}, "guest_Voronoi_volume_A3": 13.5, "largest_move_of_the_host_A": 0.08, "guest_Bader_charge_e": 0.62, "segregation_energy_eV": 0.02}}, {"form": "in place of Rh, 3.4 Å from the plane", "such_places_per_nm2": 2.67, "r²SCAN": {"site_without_the_guest": {"neighbours": "12 Rh at a mean 2.69 Å", "Voronoi_volume_A3": 13.8}, "guest_to_neighbours_A": {"Rh": [2.57, 2.59, 2.61, 2.62, 2.64, 2.64, 2.68, 2.69, 2.71, 2.73, 2.75, 2.77]}, "guest_Voronoi_volume_A3": 13.4, "largest_move_of_the_host_A": 0.08, "guest_Bader_charge_e": 0.63, "segregation_energy_eV": 0.02}}, {"form": "in place of Rh, 3.4 Å from the plane", "such_places_per_nm2": 2.67, "r²SCAN": {"site_without_the_guest": {"neighbours": "12 Rh at a mean 2.70 Å", "Voronoi_volume_A3": 14.0}, "guest_to_neighbours_A": {"Rh": [2.57, 2.59, 2.64, 2.64, 2.66, 2.66, 2.66, 2.68, 2.73, 2.73, 2.75, 2.84]}, "guest_Voronoi_volume_A3": 13.6, "largest_move_of_the_host_A": 0.09, "guest_Bader_charge_e": 0.61, "segregation_energy_eV": 0.05}}, {"form": "in place of Rh, 3.4 Å from the plane (the tightest site)", "such_places_per_nm2": 2.67, "r²SCAN": {"site_without_the_guest": {"neighbours": "12 Rh at a mean 2.69 Å", "Voronoi_volume_A3": 13.8}, "guest_to_neighbours_A": {"Rh": [2.56, 2.59, 2.6, 2.63, 2.64, 2.65, 2.65, 2.66, 2.69, 2.74, 2.74, 2.87]}, "guest_Voronoi_volume_A3": 13.4, "largest_move_of_the_host_A": 0.1, "guest_Bader_charge_e": 0.64, "segregation_energy_eV": 0.06}}, {"form": "in place of Rh, 1.1 Å from the plane (the roomiest site)", "such_places_per_nm2": 2.67, "r²SCAN": {"site_without_the_guest": {"neighbours": "1 Ta at a mean 2.47 Å and 9 Rh at a mean 2.72 Å", "Voronoi_volume_A3": 14.6}, "guest_off_that_site_A": 0.54, "guest_to_neighbours_A": {"Rh": [2.38, 2.42, 2.43, 2.54, 2.61, 2.61, 2.71, 2.76, 2.83], "Ta": [2.62]}, "guest_Voronoi_volume_A3": 13.1, "largest_move_of_the_host_A": 0.36, "guest_Bader_charge_e": 0.6, "segregation_energy_eV": 0.3}}], "lowest_form": {"segregation_energy_eV": {"r²SCAN": -0.07, "PBEsol": -0.1, "RPBE": -0.08}, "agreement": "The methods agree on the sign. In r²SCAN, PBEsol and RPBE the interface binds the guest. They span 0.03 eV, or 30% of the largest."}, "cohesion": {"method": "The cell is parted between its two materials by 13 Å of vacuum, with a dipole correction, and relaxed. The change in the work of separation is the guest's energy on the faces less that in its lowest form at the interface (Rice and Wang's measure), so a positive one strengthens it and a negative one embrittles it. This is ideal brittle parting, with no plasticity, and it matters only as far as the guest gathers there. r²SCAN relaxed 3 of the potential's forms on the faces. The two materials stay joined at the cell's second interface.", "lab_check": "This sort missed its lab check, of the sign of a guest's effect on adhesion. With the guest in the lowest form that counted on either face, r²SCAN (in some cases r²SCAN+rVV10) had the right sign in 12 of 13 cases where it lowers a measured adhesion, and in 6 of 11 where it raises one (3 of 11 before we found values on oxides' faces unsound, and stopped counting them). With the guest kept on the wire's face those were 9 of 13 and 9 of 11. Most of the measurements are loose, and a bare face can be far more reactive than a real one.", "doubts": ["Some of these results are doubtful; see the notes after them."], "with_the_guest_on_the_face_of_the_wire": {"form": "in place of Rh, in the outermost plane of the face of Rh", "r²SCAN": {"site_without_the_guest": {"neighbours": "9 Rh at a mean 2.68 Å"}, "guest_to_neighbours_A": {"Rh": [2.52, 2.53, 2.53, 2.64, 2.64, 2.66, 2.66, 2.69, 2.69]}, "largest_move_of_the_host_A": 0.06, "guest_Bader_charge_e": 0.53, "change_in_work_function_eV": -0.03, "segregation_energy_eV": -0.52}, "change_in_work_of_separation_eV_per_guest": {"r²SCAN": -0.45, "PBEsol": -0.47, "RPBE": -0.38}}, "with_the_guest_on_the_face_of_the_other_material": {"form": "added, 1.6 Å beyond the outermost plane of the face of Ta", "r²SCAN": {"guest_to_neighbours_A": {"Ta": [2.47, 2.47, 2.74, 2.74]}, "largest_move_of_the_host_A": 0.2, "guest_Bader_charge_e": -0.82, "change_in_work_function_eV": -0.04}}, "notes_on_the_results": {"doubts": ["In r²SCAN, on the faces, the cell without the guest is magnetic, which may be an artefact.", "The clean Rh parts more easily within itself, so this isn't where the joint would break, and its own atoms may also gain by staying on the other face."]}}, "structure": {"about": "The lowest form at the interface, relaxed in r²SCAN, in Å, from the guest outwards. The interface is normal to z.", "cell": [[-4.031, 6.982, 0.0], [-6.718, -6.982, 0.0], [-1.686, 0.512, 24.852]], "atoms": "Si 0.00 0.00 0.00; Rh -0.03 -1.47 -2.09; Rh 1.29 -2.22 0.12; Rh 1.31 0.84 -2.08; Rh -1.38 -2.21 0.09; Rh -1.36 0.83 -2.10; Rh 2.65 0.09 0.10; Rh 0.05 1.47 2.21; Rh -1.31 2.32 0.06; Rh -2.71 0.07 0.09; Rh 1.33 2.40 0.08; Rh -1.35 -0.69 2.33; Rh 1.44 -0.77 2.41; Rh 2.66 -1.48 -2.09; Rh -2.72 -1.48 -2.10; Rh -0.03 3.18 -2.10; Rh -0.11 -3.02 2.38; Rh -2.67 1.69 2.29; Rh 2.69 1.68 2.31; Rh 1.32 -0.71 -4.29; Rh 1.32 -3.81 -2.09; Rh -1.36 -3.81 -2.10; Rh -1.37 -0.71 -4.29; Rh -0.01 -4.56 0.08; Rh -0.02 1.62 -4.29; Rh 4.01 0.84 -2.10; Ta 0.22 -0.52 4.59; Rh -4.05 0.86 -2.10; Rh 2.67 3.17 -2.10; Rh -4.06 -2.27 0.11; Rh -3.96 -0.76 2.38; Rh 4.03 -0.69 2.36; Rh -1.38 3.88 2.33; Rh -0.06 4.74 0.09; Rh -2.74 -3.10 2.34; Rh 1.23 3.95 2.36; Ta -0.29 2.30 4.55; Rh -0.03 -3.04 -4.31; Rh 2.67 1.62 -4.30; Rh -2.68 -4.61 0.07; Rh -2.72 1.62 -4.30; Ta -2.69 0.79 4.59; Ta 2.68 0.79 4.61; Ta -2.14 -1.93 4.57; Ta 0.88 -3.38 4.61; Rh 2.66 -3.03 -4.29; Rh 4.00 -0.71 -4.29; Rh -2.71 -3.03 -4.29; Rh -4.05 -0.71 -4.29; Rh 1.32 3.95 -4.29; Rh 1.32 5.49 -2.09; Rh -1.30 -5.44 2.25; Ta 2.22 3.61 4.61; Rh -0.03 0.07 -6.48; Ta -1.64 -4.68 4.57; Ta -0.80 5.05 4.57; Ta -5.15 -0.52 4.59; Rh 1.32 -2.25 -6.49; Rh -1.37 -5.36 -4.29; Rh -1.36 -2.26 -6.49; Rh 2.66 0.06 -6.48; Rh -2.71 0.06 -6.48; Rh 1.31 2.39 -6.48; Rh -1.37 2.40 -6.48; Ta -1.21 0.14 6.96; Rh -1.35 -6.95 0.07; Ta 1.20 1.55 6.94; Ta 1.74 -1.25 6.95; Ta -0.65 -2.65 6.97; Ta -1.73 2.93 6.96; Rh -0.03 -4.59 -6.47; Ta -3.64 -1.25 6.95; Rh 4.00 2.40 -6.48; Rh -0.02 4.72 -6.49; Ta 4.16 0.14 6.96; Ta 0.69 4.33 6.97; Ta -4.17 1.54 6.95; Rh 5.35 0.07 -6.48; Rh 2.66 4.73 -6.48; Ta -3.08 -4.05 6.96; Rh 1.32 0.83 -8.67; Rh -1.39 0.86 -8.65; Rh -0.01 -1.47 -8.70; Rh -2.69 -1.50 -8.67; Rh 2.69 -1.50 -8.67; Rh -0.03 3.15 -8.67; Ta 0.26 -0.56 9.29; Rh 1.30 -3.78 -8.65; Rh 3.98 0.86 -8.66; Rh -1.38 -3.83 -8.67; Ta -0.26 2.23 9.32; Rh 2.64 3.20 -8.65; Ta 2.68 0.84 9.30; Ta -2.69 0.84 9.30; Ta -2.13 -1.96 9.31; Ta 0.82 -3.35 9.31; Ta 2.16 3.63 9.31; Rh 1.33 5.51 -8.70; Ta -1.60 -4.75 9.32; Ta -0.79 5.02 9.31; Ta -5.12 -0.56 9.29; Rh -0.02 -6.15 -8.67; Rh -0.04 1.54 -10.88; Rh -1.33 -0.66 -10.93; Rh 1.42 -0.73 -10.98; Rh 2.62 1.69 -10.84; Rh -2.76 1.69 -10.84; Rh -0.10 -3.00 -10.95; Rh 2.67 -3.07 -10.94; Rh 4.05 -0.66 -10.93; Rh -2.71 -3.07 -10.94; Rh -3.96 -0.73 -10.98; Rh 1.24 3.98 -10.95; Ta -1.27 0.16 11.65; Ta 1.24 1.47 11.68; Ta 1.73 -1.28 11.69; Ta -0.62 -2.69 11.69; Ta -1.73 2.98 11.68; Rh -1.38 -5.44 -10.88; Ta -3.64 -1.28 11.69; Ta 4.10 0.16 11.65; Ta 0.72 4.29 11.69; Ta -4.13 1.47 11.68; Ta -3.08 -4.00 11.68"}, "run_times": ["relaxations with the learned potential PET-MAD, which propose the guest's sites, 3 runs (108 to 124 atoms): 89 to 298 s each on 16 vCPUs (AMD EPYC, Intel Xeon).", "r²SCAN relaxation, 20 runs (108 to 125 atoms): 100 to 1,789 s each on 8 vCPUs (AMD EPYC, Intel Xeon).", "r²SCAN single point, with a search for lower electronic states, in the DFT code, 3 runs (108 to 124 atoms): 33 to 113 s each on one H200.", "PBEsol stresses of the perfect crystal, for its lattice, in the DFT code (1 atoms): 6 s on 16 vCPUs (AMD EPYC).", "PBEsol single point, with a search for lower electronic states, in the DFT code, 2 runs (108 atoms): 144 to 191 s each on 8 vCPUs (AMD EPYC).", "RPBE stresses of the perfect crystal, for its lattice, in the DFT code (1 atoms): 5 s on 16 vCPUs (AMD EPYC).", "RPBE single point, with a search for lower electronic states, in the DFT code, 2 runs (108 atoms): 247 to 358 s each on 8 vCPUs (AMD EPYC).", "r²SCAN single point, with a search for lower electronic states, in the DFT code, 5 runs (124 atoms): 787 to 2,277 s each on 16 vCPUs (AMD EPYC, Intel Xeon).", "r²SCAN single point, with a search for lower electronic states, in the DFT code, 7 runs (124 to 125 atoms): 52 to 130 s each on one H100.", "PBEsol single point, with a search for lower electronic states, in the DFT code, 5 runs (124 to 125 atoms): 24 to 46 s each on one H100.", "PBEsol single point, with a search for lower electronic states, in the DFT code (124 atoms): 470 s on 16 vCPUs (AMD EPYC).", "RPBE single point, with a search for lower electronic states, in the DFT code, 5 runs (124 to 125 atoms): 40 to 47 s each on one H100.", "RPBE single point, with a search for lower electronic states, in the DFT code (124 atoms): 485 s on 16 vCPUs (Intel Xeon).", "r²SCAN relaxation, in which at least one calculation stopped for want of memory, 5 runs: 485 to 3,032 s each on 8 vCPUs (AMD EPYC, Intel Xeon).", "r²SCAN relaxation (124 atoms): 17 s on one H200.", "r²SCAN relaxation, 4 runs (124 to 125 atoms): 18 to 29 s each on one H100."]}